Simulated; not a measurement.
{"formula": "ScHfIr2", "space_group": "I4/mmm", "property": "relaxed structure and formation energy", "method": {"name": "r²SCAN", "program": "dft", "known_error": "On alloys and other crystals with few anions or none in our tests, it missed measured formation enthalpies by 0.05 eV per atom and volumes by 1.5% on average. Its competing phases and elements may have used any of our builds. Put on one zero, their energies agreed within 0.13 meV per atom in nine of ten, but about one magnetic run in fifty ended in another state."}, "notes": ["A learned potential took the relaxation's first steps, and DFT finished it. No distortion of lower symmetry was looked for, except any that an order of spins or orbitals brings, so the crystal may be unstable against one.", "The values with spin–orbit coupling rest on a further run, with no atom moved. All the others leave it out.", "The hull is built from a list of measured and predicted phases of these elements, in the same method. Most of those were relaxed by a learned potential and then loosely by DFT, which in a few left the potential's cell as it was.", "In our tests the cohesive energies of 22 transition metals missed by 0.4 eV per atom on average, and a compound carries its elements' errors in proportion.", "The states at the Fermi level are averaged over about 0.1 eV.", "The formation energy is relative to hcp Sc (ferromagnetic in r²SCAN, unlike the real metal; the moments lower that metal by about 40 meV per Sc atom), hcp Hf and fcc Ir."], "caution": "Some of these results are doubtful; see the notes after them.", "structure": {"cell": {"a": 4.415, "c": 6.969}, "sites": [["Sc", "2a", 0, 0, 0], ["Hf", "2b", 0, 0, 0.5], ["Ir", "4d", 0, 0.5, 0.25]], "relaxed_in": "r²SCAN", "before_relaxation": {"source": "a calculated one from the Open Quantum Materials Database", "space_group": "I4/mmm", "cell": {"a": 4.444, "c": 6.937}, "sites": [["Sc", "2a", 0, 0, 0], ["Hf", "2b", 0, 0, 0.5], ["Ir", "4d", 0, 0.5, 0.25]]}}, "values": {"formation_energy_eV_per_atom": -1.064, "energy_above_hull_meV_per_atom": 23, "cohesive_energy_eV_per_atom": 7.22, "band_gap_eV": 0.0, "states_at_fermi_level_per_eV_per_atom": 0.37, "unenhanced_sommerfeld_coefficient_mJ_per_K2_per_mol_of_atoms": 0.86, "density_g_per_cm3": 14.86, "volume_Å3_per_atom": 16.98, "magnetic_order": "none", "formation_energy_with_spin_orbit_eV_per_atom": -1.055, "band_gap_with_spin_orbit_eV": 0.0, "states_at_fermi_level_with_spin_orbit_per_eV_per_atom": 0.37, "dimensions_of_bonding": 3, "is_polar": false, "nearest_neighbours_Å": {"Hf–Ir": 2.81, "Sc–Ir": 2.81}, "neighbours": {"Sc": "8 Ir at 2.81 Å and 6 Hf (4 at 3.12 and 2 at 3.48 Å)", "Hf": "8 Ir at 2.81 Å and 6 Sc (4 at 3.12 and 2 at 3.48 Å)", "Ir": "4 Sc at 2.81 Å, 4 Hf at 2.81 Å and 4 Ir at 3.12 Å"}, "lowest_mixture_of_other_formulas": [{"formula": "HfIr", "space_group": "Cmcm", "share_of_atoms": 0.5, "formation_energy_eV_per_atom": -1.053, "structure_is_by_analogy": true}, {"formula": "ScIr", "space_group": "Pm-3m", "share_of_atoms": 0.5, "formation_energy_eV_per_atom": -1.122, "structure_is_from": "the Materials Project"}], "energy_above_that_mixture_meV_per_atom": 23}, "notes_on_the_results": {"notes": ["Learned potentials relaxed some other structures of this formula and put them higher, and DFT didn't calculate them, so one may still be lower. The nearest is in space group Fm-3m, and is estimated to lie about 10 meV per atom higher.", "The relaxed crystal is itself among the listed phases, one from OQMD.", "No lower state came from starting with parallel spins."]}, "run_times": {"relaxation_and_ground_state": ["The learned potential PET-MAD, first guess at the structure, which DFT may not use (4 atoms): 9 s on 4 vCPUs (AMD EPYC).", "r²SCAN single point, 4 runs (4 atoms): from 4 s (5×5×5 k-mesh, spin-polarised) to 9 s (8×8×8 k-mesh, spin-polarised, light settings) on 4 vCPUs (AMD EPYC), summing to 26 s.", "r²SCAN relaxation (4 atoms, 600 k-points, 5 steps): 8 s on 4 vCPUs (AMD EPYC).", "r²SCAN relaxation (4 atoms, 15×15×15 k-mesh, 4 steps): 13 s on 16 vCPUs (AMD EPYC).", "r²SCAN single point with band energies (4 atoms, 9×9×9 k-mesh, bands at 307 k-points): 12 s on 4 vCPUs (AMD EPYC).", "r²SCAN single point with density of states (4 atoms, 2,025 k-points): 16 s on 4 vCPUs (AMD EPYC).", "r²SCAN+SOC single point with density of states (4 atoms, 2,025 k-points): 18 s on 16 vCPUs (AMD EPYC).", "Together these used 13 vCPU-minutes."]}}